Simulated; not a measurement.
{"formula": "Ca2La7", "space_group": "P-31m", "property": "magnetic moments under pressure", "method": {"name": "r²SCAN, from cells of slightly less and more volume with the shape and atoms relaxed, at 0 K", "program": "dft", "known_error": "In our tests of r²SCAN on three strongly magnetic metals, the net moment's fall with pressure was within 12% of the measured one in two of them, but three times too small in YFe₂, and in 29 crystals whose d ln m/d ln V was 1 or more, another meta-GGA found no magnetic order in half, and typically differed by a factor of two in the rest."}, "notes": ["The remaining notes are on the crystal's structure and ground state.", "r²SCAN can give a metal moments that are too large, or that the real one lacks, and can choose the wrong order."], "caution": "The crystal's structure or ground state is in some doubt; see the notes after the results.", "values": {"log_moment_slope_with_log_volume": 1.3, "hydrostatic_bulk_modulus_GPa": 21.8}, "structure": {"cell": {"a": 6.65, "c": 9.389}, "sites": [["Ca", "2c", "1/3", "2/3", 0], ["La", "1a", 0, 0, 0], ["La", "6k", 0.3294, 0, 0.3393]], "relaxed_in": "r²SCAN", "starting_structure": "a calculated one from the Alexandria database"}, "ground_state": {"method": "r²SCAN", "program": "dft", "energy_above_hull_meV_per_atom": 20, "magnetic_order": "antiferromagnetic"}, "notes_on_the_results": {"notes": ["With 2% less and more volume (steps of 0.02 in ln V), and the shape and atoms relaxed, in the same magnetic order, the pressure changes by +0.44 and −0.43 GPa, which is a bulk modulus of 21.8 GPa. Each 1% of volume changes a by 0.32% and c by 0.35%.", "The integral of the spin density's size, which is 0.71 μB per atom, changes by −2.78% when squeezed and by +2.44% when stretched, so d ln m/d ln V is 1.30.", "The remaining notes are on the crystal's structure and ground state.", "In its magnetic order, a distortion shifts atoms by up to 0.08 Å, which is averaged out in the structure that is given."]}, "run_times": {"this_property": ["r²SCAN relaxation in a fixed cell, 5 runs (36 atoms, 75 k-points, spin-polarised): from 4.0 min (1 step) to 12 min (4 steps) on 16 vCPUs, summing to 37 min."]}}